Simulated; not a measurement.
{"formula": "CoPd3Cu", "space_group": "C2/m", "property": "relaxed structure and formation energy", "method": {"name": "r²SCAN", "program": "dft", "known_error": "On magnetic metals in our tests, it missed measured formation enthalpies by 0.08 eV per atom and volumes by 2% on average. Its competing phases and elements may have used any of our builds. Put on one zero, their energies agreed within 0.13 meV per atom in nine of ten, but about one magnetic run in fifty ended in another state."}, "notes": ["A learned potential took the relaxation's first steps, and DFT finished it. No distortion of lower symmetry was looked for, except any that an order of spins or orbitals brings, so the crystal may be unstable against one.", "The hull is built from a list of measured and predicted phases of these elements, in the same method. Most of those were relaxed by a learned potential and then loosely by DFT, which in a few left the potential's cell as it was.", "In our tests the cohesive energies of 22 transition metals missed by 0.4 eV per atom on average, and a compound carries its elements' errors in proportion.", "The states at the Fermi level are averaged over about 0.1 eV.", "A label such as Pd1 counts that element's sites, in the structure's order.", "The formation energy is relative to ferromagnetic fcc Co (lower in r²SCAN than its usual form), fcc Pd (ferromagnetic in r²SCAN, unlike the real metal; the moments lower that metal by about 10 meV per Pd atom) and fcc Cu.", "Our list of phases has no other structure of this formula, so none was compared.", "r²SCAN puts the magnetic metals Cr, Fe and Co too low in energy beside many of their compounds, so one that has been made can seem unstable, most of all where that element is among its competing phases. In our tests, the formation energies of CoSb, Co₂P, Zr₂Co, HfCo₂, FeGe, FeSi and Cr₃Si lay about 0.1 to 0.2 eV per atom above measured ones, but those of Pt's alloys with Cr or Fe (CrPt₃, FePt, FePt₃ and Fe₃Pt) lay about as far below.", "r²SCAN can give a metal moments that are too large, or that the real one lacks, and can choose the wrong order."], "values": {"formation_energy_eV_per_atom": -0.033, "energy_above_hull_meV_per_atom": 31, "cohesive_energy_eV_per_atom": 4.22, "band_gap_eV": 0.0, "states_at_fermi_level_per_eV_per_atom": 0.63, "unenhanced_sommerfeld_coefficient_mJ_per_K2_per_mol_of_atoms": 1.48, "density_g_per_cm3": 10.77, "volume_Å3_per_atom": 13.62, "magnetic_order": "ferromagnetic", "kind_of_order_is_decided_in_this_method": true, "net_moment_μB_per_formula_unit": 2.8, "dimensions_of_bonding": 3, "is_polar": false, "nearest_neighbours_Å": {"Co–Co": 2.43, "Co–Pd": 2.53, "Cu–Cu": 2.59, "Pd–Cu": 2.6}, "neighbours": {"Co": "4 Co (2 at 2.43 and 2 at 2.79 Å) and 7 Pd (1 at 2.53, 4 at 2.59 and 2 at 2.62 Å)", "Pd1": "3 Co (1 at 2.53 and 2 at 2.59 Å) and 9 Pd at 2.71 to 2.99 Å", "Pd2": "4 Cu at 2.61 Å, 2 Co at 2.62 Å and 7 Pd at 2.77 to 3.07 Å", "Pd3": "2 Co at 2.59 Å, 4 Cu (2 at 2.60 and 2 at 2.62 Å) and 7 Pd at 2.76 to 3.07 Å", "Cu": "3 Cu (1 at 2.59 and 2 at 2.79 Å) and 8 Pd (2 at 2.60, 4 at 2.61 and 2 at 2.62 Å)"}, "shortest_distances_of_other_pairs_Å": {"Co–Cu": 3.29}, "lowest_mixture_of_other_formulas": [{"formula": "CoPd2", "space_group": "I4/mmm", "share_of_atoms": 0.6, "formation_energy_eV_per_atom": -0.025, "structure_is_from": "Alexandria"}, {"formula": "PdCu", "space_group": "Pm-3m", "share_of_atoms": 0.4, "formation_energy_eV_per_atom": -0.124, "structure_is_from": "the Materials Project"}], "energy_above_that_mixture_meV_per_atom": 31}, "structure": {"cell": {"a": 16.679, "b": 2.786, "c": 5.964, "beta": 100.58}, "sites": [["Co", "4i", 0.1974, 0, 0.3902], ["Pd", "4i", 0.2087, 0, 0.8199], ["Pd", "4i", 0.3907, 0, 0.938], ["Pd", "4i", 0.4129, 0, 0.4608], ["Cu", "4i", -0.0015, 0, 0.2164]], "relaxed_in": "r²SCAN", "before_relaxation": {"source": "a calculated one from the Alexandria database", "space_group": "C2/m", "cell": {"a": 17.104, "b": 2.767, "c": 6.031, "beta": 100.63}, "sites": [["Co", "4i", 0.1967, 0, 0.3929], ["Pd", "4i", 0.2101, 0, 0.8172], ["Pd", "4i", 0.3885, 0, 0.9398], ["Pd", "4i", 0.4135, 0, 0.457], ["Cu", "4i", 0, 0, 0.2139]]}}, "run_times": {"relaxation_and_ground_state": ["The learned potential PET-OMat, first guess at the structure, which DFT may not use (10 atoms): 12 s on 4 vCPUs (AMD EPYC).", "r²SCAN single point, 2 runs (10 atoms): 17 s (405 k-points, light settings) and 24 s (80 k-points, spin-polarised) on 4 vCPUs (AMD EPYC).", "r²SCAN single point, 21 runs (spin-polarised): from 16 s (10 atoms, 400 k-points, light settings) to 4.0 min (40 atoms, 140 k-points, light settings) on 16 vCPUs (AMD EPYC), summing to 19 min.", "r²SCAN relaxation, 7 runs (spin-polarised): from 42 s (10 atoms, 320 k-points, 6 steps) to 3.5 min (40 atoms, 72 k-points, 8 steps) on 16 vCPUs (AMD EPYC), summing to 12 min.", "r²SCAN single point with band energies, 2 runs (10 atoms, 756 k-points, spin-polarised): 50 s (bands at 224 k-points) and 52 s (bands at 223 k-points) on 16 vCPUs (AMD EPYC).", "Together these used 8.7 vCPU-hours."]}}